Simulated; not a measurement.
{"formula": "Ti3WMo2B4", "space_group": "Amm2", "property": "optical response and colour of a metal", "method": {"name": "r²SCAN", "program": "dft", "known_error": "In our tests on 21 metals, its reflectance near 633 nm missed the measured one by 4 percentage points in the median, but by 19 to 28 in copper, TiN and AuAl₂, and in an earlier test by 38 in VN."}, "notes": ["The spectrum is that of independent particles, without local fields or spin–orbit coupling. The free electrons' damping isn't calculated, but taken as 0.1 eV. The transitions between bands are smeared by 0.1 eV, and their lifetimes, which would smooth peaks and dips, are left out.", "A reflectance is a flat surface's at normal incidence, and the colour is that of its mirror reflection in daylight. They and ε are means over polarisations. The film is free-standing and has that mean ε, and the sunlight is AM1.5G. The sphere is far smaller than the wavelength, and a value for a range is a mean over photon energy.", "The lowest plasmon is taken as the first energy at which ε₁ rises through zero with an ε₂ under 2, or under 5 if that zero is sharp. The strongest peak of energy loss can lie far higher. Over 8 eV ε₁ often grazes zero, so the plasmon can be many eV wide, and another zero could have counted. Its energy hasn't been tested against measurement."], "structure": {"cell": {"a": 3.155, "b": 8.444, "c": 8.477}, "sites": [["Ti", "2a", 0, 0, 0], ["Ti", "4e", 0.5, 0.2482, 0.0757], ["W", "2a", 0, 0, 0.6469], ["Mo", "4d", 0, 0.1766, 0.3265], ["B", "2b", 0.5, 0, 0.2179], ["B", "2b", 0.5, 0, 0.4362], ["B", "4e", 0.5, 0.1083, 0.8238]], "relaxed_in": "r²SCAN", "starting_structure": "a calculated one, made by putting other elements into a structure from the Materials Project or the Crystallography Open Database and relaxing it with the learned potential PET-OMat"}, "values": {"unscreened_plasma_energy_of_free_electrons_eV": 3.91, "least_unscreened_plasma_energy_over_polarisations_eV": 3.04, "polarisation_of_plasmon_and_onset": "along a", "lowest_plasmon_eV": 22.87, "interband_onset_eV": null, "reflectance_percent": {"450 nm": 51, "550 nm": 55, "633 nm": 55, "650 nm": 55}, "permittivity_at_633_nm": {"ε1": 7.5, "ε2": 27}, "interband_ε2": {"0.5 eV": 48, "0.75 eV": 26, "1 eV": 29, "1.25 eV": 32, "1.5 eV": 28, "2 eV": 27, "3 eV": 18, "5 eV": 13}, "colour_CIELAB": {"L*": 79, "a*": -1, "b*": 3, "C*": 3}, "sunlight_absorbed_by_an_opaque_piece_percent": 44, "daylight_through_a_10_nm_film_percent": 18, "width_of_hyperbolic_range_eV": 0.0, "absorption_of_a_small_sphere_in_water_um2_per_um3": {"400 to 700 nm": 11, "700 to 1350 nm": 4.2}, "mean_interband_ε2_from_800_to_2500_nm": 31}, "ground_state": {"method": "r²SCAN", "program": "dft", "energy_above_hull_meV_per_atom": 37, "magnetic_order": "none"}, "notes_on_the_results": {"notes": ["The free electrons' plasma energy is 3.91 eV (5.2 along a, 3.1 along b and 3.0 along c). The plasmon is given for light polarised along a, where the crystal conducts best. That polarisation's ε₁ first rises through zero at 1.03 eV, but with an ε₂ of 22 that is too damped to count as a plasmon. The lowest zero that is sharp, or has little loss, is the plasmon at 22.87 eV.", "Up to 8 eV, the mean ε₂ of the transitions between bands has a local peak of 32 at 1.2 eV. For light polarised along a, the ε₂ of the transitions between bands is already over 1 at 0.3 eV, the lowest energy that is looked at, so no onset is given. A clear window, in which it stays under 1 just above the plasmon, is looked for only where the plasmon lies under 5 eV.", "At 633 nm, depending on the polarisation, it reflects 49% along a, 59% along b and 56% along c, a contrast of 10 points.", "The absorption of a small sphere of it in water has no strong, clear peak between 0.5 and 5 eV, but rises to 38 μm² per μm³ by 5 eV. The sphere's plasmon needs ε₁ near −3.5 and a small ε₂.", "From 3.61 eV to 5.47 eV, ε₁ is negative for one polarisation and positive for another, and that is the widest of several such stretches. But to count as hyperbolic it has to be larger in size than ε₂ in both, and no such range is 0.05 eV wide. Within that stretch it comes nearest at 5.28 eV, where ε is 2.6 + 14i along a, −2.0 + 13i along b and −2.3 + 11i along c."]}, "run_times": {"this_property": ["r²SCAN single point with independent-particle optics (10 atoms, 512 k-points, 114 bands, k·p interpolation between the k-points): 1.9 min on 4 vCPUs (AMD EPYC)."]}}